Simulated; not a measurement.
{"formula": "Tl2Cu3(SeO3)6", "space_group": "P-1", "property": "magnetic ground state among collinear orders", "method": {"name": "r²SCAN", "program": "dft", "known_error": "On insulators without a U in our tests, it told rightly whether a magnet has a net moment or is an antiferromagnet in 124 of 135, missed measured ordered moments by 0.4 μB on average, and gave an order to 9 of 22 that really have none."}, "notes": ["The moments are spins alone, and a site's is that within a sphere whose radius is about 0.4 of its atom's shortest bond.", "A label such as Cu1 counts that element's sites, in the structure's order.", "The values with spin–orbit coupling rest on a further run, with no atom moved and the spins started along c. All the others leave it out."], "caution": "Some of these results are doubtful; see the notes after them.", "values": {"magnetic_order": "antiferromagnetic", "kind_of_order_is_decided_in_this_method": true, "net_moment_μB_per_formula_unit": 0.0, "site_moments_μB": {"Cu1": [0.65, -0.65], "Cu2": [0.67, -0.67], "O1": [0.06, -0.06], "O5": [0.06, -0.06], "O6": [0.04, -0.04], "O9": [0.06, -0.06]}, "with_spin_orbit": {"sizes_of_spin_moments_μB": {"Cu": 0.66}}, "without_it_on_the_same_k_points": {"sizes_of_spin_moments_μB": {"Cu": 0.66}}, "list_of_orders": [{"order": "the ground state's order (spins opposed in all of the Cu2–Cu2 pairs at 3.05 Å, all at 3.16 Å, all of the Cu1–Cu2 pairs at 4.27 Å and none of the Cu2–Cu2 pairs at 8.11 Å)", "energy_meV_per_magnetic_atom": -23}, {"order": "spins opposed in all of the Cu2–Cu2 pairs at 3.05 Å, all at 3.16 Å, all of the Cu1–Cu2 pairs at 4.27 Å and all of the Cu2–Cu2 pairs at 8.11 Å", "energy_meV_per_magnetic_atom": -23}, {"order": "spins opposed in all of the Cu2–Cu2 pairs at 3.05 Å, none at 3.16 Å, none of the Cu1–Cu2 pairs at 4.27 Å and none of the Cu2–Cu2 pairs at 8.11 Å", "energy_meV_per_magnetic_atom": -23}, {"order": "parallel spins", "energy_meV_per_magnetic_atom": 0}]}, "structure": {"cell": {"a": 4.742, "b": 9.697, "c": 10.106, "alpha": 67.35, "beta": 82.03, "gamma": 79.16}, "sites": [["Tl", "2i", 0.44, 0.3165, 0.6787], ["Cu", "1a", 0, 0, 0], ["Cu", "2i", 0.2065, 0.527, 0.0894], ["Se", "2i", 0.0852, 0.0764, 0.6509], ["Se", "2i", 0.3113, 0.6475, 0.6738], ["Se", "2i", 0.3793, 0.2158, 0.0357], ["O", "2i", 0.0203, 0.9643, 0.8255], ["O", "2i", 0.0731, 0.7462, 0.36], ["O", "2i", 0.104, 0.3609, 0.0388], ["O", "2i", 0.1288, 0.4946, 0.7295], ["O", "2i", 0.2599, 0.1494, 0.9213], ["O", "2i", 0.3725, 0.6937, 0.0964], ["O", "2i", 0.4233, 0.4214, 0.4252], ["O", "2i", 0.4329, 0.1056, 0.6402], ["O", "2i", 0.4829, 0.6244, 0.8192]], "relaxed_in": "r²SCAN", "starting_structure": "a measured one from the Crystallography Open Database"}, "ground_state": {"method": "r²SCAN", "program": "dft", "energy_above_hull_meV_per_atom": 0}, "notes_on_the_results": {"notes": ["By their coarse meshes of k-points, the list's energies can be several meV off.", "Spins are opposed in all of the Cu2–Cu2 pairs at 3.08 Å and in all at 3.17 Å. The spins form alternating (011) layers, 1.9 to 3.1 Å apart.", "This is the lowest state found from 18 collinear starts. The list's distances and energies, per Cu, are from rougher runs with fewer k-points, on the structure relaxed from parallel spins. With the two compared states relaxed and with the full k-points, this state lies 25 meV per Cu below parallel spins. The list leaves out further states, from −23 up.", "Without a U, the gap in r²SCAN of a compound with moments on an open d shell can be several times too narrow."]}}